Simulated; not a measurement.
{"formula": "FeInO2Cl2", "space_group": "Pmm2", "property": "refractive index and optical absorption", "method": {"name": "r²SCAN+U+rVV10 by independent particles, moved to HSE06's gap, without excitons, local fields, phonons or spin–orbit coupling", "program": "dft", "known_error": "We have no test on magnets, and in our tests on 54 other crystals with direct gaps over 1.2 eV, it missed the refractive index measured below the gap by 3% on average."}, "notes": ["In a magnet one shift for all transitions is crude, and those within an ion's own shell, which colour many such crystals, are missing. Local fields would lower the index and the absorption most for light polarised perpendicular to its layers. In our tests on four layered semiconductors, that index less the one within the layers was 0.2 to 0.6 too high, so a large birefringence may be half the real one, and a small one many times too small or of the wrong sign.", "Spin–orbit coupling, which is left out, may change the gap and this spectrum.", "The onsets share the error of HSE06's gap. In our tests on 44 magnetic insulators of 3d metals, HSE06 missed the measured gap, mostly an edge of absorption, by 0.7 eV on average, and was usually too wide.", "The remaining notes are on the crystal's structure and ground state.", "A non-collinear magnetic order, of which none was calculated, may be lower.", "In our tests on oxides, the gap in r²SCAN with a U missed measured ones by 0.5 eV on average, and was about as often too wide as too narrow.", "r²SCAN+U+rVV10 can choose the wrong magnetic order, or give one to a crystal that really has none."], "values": {"refractive_index_at_long_wavelengths": 1.98, "electronic_permittivity": 3.93, "refractive_index_at_589_nm": 2.06, "refractive_index_at_589_nm_by_polarisation": {"along a": 2.11, "along b": 2.04, "along c": 2.02}, "birefringence_at_long_wavelengths": 0.075, "birefringence_at_589_nm": 0.092, "abbe_number": 16, "onset_of_direct_absorption_at_1_per_μm_eV": 3.49, "onset_above_band_gap_eV": 0.06, "onset_of_direct_absorption_at_10_per_μm_eV": 3.7, "direct_absorption_at_589_nm_per_μm": 0, "efficiency_of_an_ideal_solar_cell_0.5_μm_thick_by_direct_absorption_percent": 1.3}, "structure": {"cell": {"a": 3.424, "b": 3.912, "c": 8.004}, "sites": [["Fe", "1a", 0, 0, 0], ["In", "1d", 0.5, 0.5, 0.2415], ["O", "1b", 0, 0.5, 0.0619], ["O", "1c", 0.5, 0, 0.1539], ["Cl", "1b", 0, 0.5, 0.4688], ["Cl", "1c", 0.5, 0, 0.7893]], "relaxed_in": "r²SCAN+U+rVV10 (U = 2.5 eV on Fe)", "starting_structure": "a calculated one from the Open Quantum Materials Database"}, "ground_state": {"method": "r²SCAN+U+rVV10", "program": "dft", "energy_above_hull_meV_per_atom": 72, "magnetic_order": "antiferromagnetic"}, "notes_on_the_results": {"notes": ["Every transition is moved up by 0.86 eV, which makes the least direct gap 3.46 eV, as in HSE06. The band gap in HSE06 is 3.42 eV, and without phonons nothing is absorbed between the two.", "The transition across r²SCAN+U+rVV10's least direct gap is weak: its Kane energy 2|p|²/m is 0.03 eV, as a mean over polarisations (0.08 along a, 0.00 along b and 0.00 along c). No transition at that point up to 3.0 eV higher has a mean Kane energy of 1 eV.", "Some polarisation reaches 1 per μm at 3.47 eV, and at 3.66 eV all of them do, a spread of 0.19 eV. By axis, it is first reached at 3.47 eV along a, 3.52 eV along b and 3.60 eV along c.", "Up to 10 eV, the mean ε₂, smoothed by 0.1 eV, has peaks of 2.7 at 4.2 eV, 3.3 at 5.5 eV and 3.0 at 6.2 eV."]}, "run_times": {"this_property": ["HSE06 single point with band energies (12 atoms, 32 k-points, bands at 3 k-points, spin-polarised): 62 s on 16 vCPUs (Intel Xeon).", "r²SCAN+U+rVV10 single point with independent-particle optics (12 atoms, 192 k-points, 48-point k-mesh for the optics, 108 bands, k·p interpolation between the k-points, spin-polarised): 56 s on 16 vCPUs (Intel Xeon).", "r²SCAN+U+rVV10 single point with independent-particle optics (12 atoms, 192 k-points, 1 k-point for the optics, 32 empty bands, spin-polarised): 51 s on 16 vCPUs (Intel Xeon).", "Together these used 45 vCPU-minutes."]}}